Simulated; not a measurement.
{"formula": "AlF3", "space_group": "R-3c", "property": "a dopant's or impurity's charge states, levels and formation energy", "of": {"defect": "interstitial Ti"}, "series": ["Guests between the atoms in AlF3 (R-3c)", "Ti between the atoms in different crystals"], "results": {"r²SCAN": {"method": {"name": "r²SCAN supercell at one k-point, searched from several starting structures in PBEsol, with more supplied afterwards, corrected for its size, and set against HSE06's band edges, with the energies of the states that are stable or nearly so from a larger supercell of 152 atoms", "program": "VASP 6.6.1 for the supercells and the alignment of the band edges, and our DFT code for the host's permittivities, gap in HSE06 and competing phases, with our own scripts for the search, the relaxations and the size correction", "known_error": "As it's run here, against 10 measured levels of interstitials (all in Si or Ge), this method was 0.08 eV off on average, or 7% of the gap (18% at worst), where guessing mid-gap is 27% off. Any that it didn't find in the gap (2) count as at its edge. That passed our mark. The tests of the method as it's run here weren't blind: the calculation, and our rules for which values count, were refined after results on those cases had been seen, though nothing was fitted to them. Formation energies were checked only for 8 interstitial 3d metals in Si, and were 0.43 eV (16%) from measured ones on average, and mostly too low.", "formation_energies": "They are VASP's, all lowered by 0.18 eV, which is our DFT code's difference from it on single points at a charge of +2, each with its own elements. That is because VASP's PAW files here are lighter. At a charge of +4 the shifted energy still lies about 0.34 eV above our DFT code's."}, "values": {"host_band_gap_in_HSE06_eV": 10.52, "stable_charges": [4, 3, 2, 1, 0, -1, -2], "transition_levels": [{"charges": "+4/+3", "above_valence_band_eV": 2.88, "below_conduction_band_eV": 7.64}, {"charges": "+3/+2", "above_valence_band_eV": 3.57, "below_conduction_band_eV": 6.94}, {"charges": "+2/+1", "above_valence_band_eV": 7.76, "below_conduction_band_eV": 2.76}, {"charges": "+1/0", "above_valence_band_eV": 8.44, "below_conduction_band_eV": 2.07}, {"charges": "0/-1", "above_valence_band_eV": 9.01, "below_conduction_band_eV": 1.51}, {"charges": "-1/-2", "above_valence_band_eV": 10.17, "below_conduction_band_eV": 0.35}], "formation_energy_with_fermi_level_at_valence_band_top_eV": {"+4": -16.28, "+3": -13.4, "+2": -9.82, "+1": -2.07, "0": 6.38, "-1": 15.38, "-2": 25.55, "-3": 37.05}, "formation_energy_with_fermi_level_in_mid_gap_eV": 0.69, "growth_for_these_energies": {"favours_the_defect": "most", "chemical_potentials_from_elements_at_0_K_eV": {"Ti": -0.13}, "in_equilibrium_with": ["solid Ti₃Al from the Materials Project", "solid TiF from Alexandria"]}, "unpaired_electrons": {"+4": 0, "+3": 1, "+2": 2, "+1": 3, "0": 2, "-1": 3, "-2": 2}, "capture_of_a_carrier": {"charge_before": 3, "captures": "electron", "zero_phonon_line_eV": 6.94, "relaxation_energy_eV": 1.61, "mean_phonon_energy_meV": 69, "huang_rhys_factor": 23.4, "classical_barrier_to_nonradiative_capture_eV": 4.41, "emission_peak_if_radiative_eV": 5.33, "emission_width_at_300_K_eV": 0.84}}, "bader_charges": {"method": "Bader's partition of r²SCAN's density in our DFT code, on VASP's structures and spins, in units of e. They are usually much smaller than formal charges.", "doubt": "For this defect, or for many in silicon, our DFT code warned of the partition, or left some electrons in basins without a nucleus. So all these charges may be far off.", "by_the_cell's_charge": {"+4": {"guest": 2.61, "nearest_neighbours": [{"element": "F", "count": 6, "mean_charge": -0.73, "in_the_perfect_crystal": -0.89}]}, "+3": {"guest": 2.21, "nearest_neighbours": [{"element": "F", "count": 6, "mean_charge": -0.82, "in_the_perfect_crystal": -0.89}]}, "+2": {"guest": 1.66, "nearest_neighbours": [{"element": "F", "count": 6, "mean_charge": -0.87, "in_the_perfect_crystal": -0.89}]}, "+1": {"guest": 1.08, "nearest_neighbours": [{"element": "Al", "count": 1, "mean_charge": 2.56, "in_the_perfect_crystal": 2.67}, {"element": "F", "count": 6, "mean_charge": -0.9, "in_the_perfect_crystal": -0.89}]}, "0": {"guest": 1.17, "nearest_neighbours": [{"element": "Al", "count": 1, "mean_charge": 1.66, "in_the_perfect_crystal": 2.67}, {"element": "F", "count": 6, "mean_charge": -0.89, "in_the_perfect_crystal": -0.89}]}, "−1": {"guest": 1.01, "nearest_neighbours": [{"element": "Al", "count": 1, "mean_charge": 1.55, "in_the_perfect_crystal": 2.67}, {"element": "F", "count": 5, "mean_charge": -0.89, "in_the_perfect_crystal": -0.89}]}, "−2": {"guest": 1.23, "nearest_neighbours": [{"element": "Al", "count": 1, "mean_charge": 1.43, "in_the_perfect_crystal": 2.66}, {"element": "F", "count": 4, "mean_charge": -0.88, "in_the_perfect_crystal": -0.89}]}}}, "second_code": {"method": "Our DFT code repeated the stable states in r²SCAN as single points on VASP's structures and spins, with its own PAW files and its own energies of the elements. It then searched each for a lower electronic state, with the spin free and the atoms held. The structures, the band edges, any change in a larger supercell and any hydrogen-like estimate are taken from the first calculation, so those aren't checked.", "levels_above_valence_band": {"(+4/+3)": {"VASP_eV": 2.88, "dft_eV": 3.08, "difference_as_percent_of_the_gap": 1.9}, "(+3/+2)": {"VASP_eV": 3.57, "dft_eV": 3.72, "difference_as_percent_of_the_gap": 1.4}, "(+2/+1)": {"VASP_eV": 7.76, "dft_eV": 7.77, "difference_as_percent_of_the_gap": 0.1}, "(+1/0)": {"VASP_eV": 8.44, "dft_eV": 8.38, "difference_as_percent_of_the_gap": -0.6}, "(0/−1)": {"VASP_eV": 9.01, "dft_eV": 9.0, "difference_as_percent_of_the_gap": -0.1}, "(−1/−2)": {"VASP_eV": 10.17, "dft_eV": 10.12, "difference_as_percent_of_the_gap": -0.4}}, "formation_energy_from_the_elements_in_mid_gap": {"dft_eV": 0.56, "difference_as_percent": -24.6}, "search_by_charge": {"+4": "It found no state more than 0.05 eV lower.", "+3": "It found no state more than 0.05 eV lower.", "+2": "It found no state more than 0.05 eV lower.", "+1": "It found no state more than 0.05 eV lower.", "0": "It found no state more than 0.05 eV lower.", "−1": "It found no state more than 0.05 eV lower.", "−2": "It found no state more than 0.05 eV lower."}}, "g0w0": {"method": "Our DFT code ran G₀W₀ from r²SCAN, without spin–orbit coupling, on the host's own cell, with a k-mesh of 3×3×3, and on the defect's closed shells, with the supercell's 64 sites and one k-point. A closed shell's quasiparticle gives the level with the atoms held, and our own code corrects that for the cell's size, taking its charge as a point. VASP's energy of the relaxation that follows is added where an electron leaves, and subtracted where one arrives. A level that takes several electrons at once is the mean of its steps. These levels weren't converged in the cell's size or checked against measurements, and a d or f level can depend strongly on the functional from which G₀W₀ starts.", "host's_gap_eV": 13.68, "levels": {"(+4/+3)": {"r²SCAN's_level_as_percent_of_HSE06's_gap": 27, "G₀W₀'s_level_above_its_valence_band_eV": 4.04, "as_percent_of_its_gap": 30, "steps": [{"from_charge": 4, "to_charge": 3, "G₀W₀'s_level_with_the_atoms_held_eV": 5.77, "r²SCAN's_relaxation_energy_eV": 1.23, "change_in_a_larger_supercell_eV": -0.5, "doubt": "The guest has a host atom's site at a charge of +4 but not at +3, so this relaxation energy includes that rearrangement."}]}}}}, "HSE06": {"method": {"name": "HSE06 supercell at one k-point, with the atoms relaxed from where r²SCAN left them after a search in PBEsol, and also from where the other hybrid did, and from the structures that were supplied afterwards, and corrected for its size, with r²SCAN's changes of energy in a larger supercell of 152 atoms", "program": "Our DFT code, after the semilocal runs in VASP 6.6.1, with our own scripts for the search, the relaxations and the size correction", "known_error": "As it's run here, against 9 measured levels of interstitials (all in Si or Ge), this method was 0.13 eV off on average, or 12% of the gap (28% at worst), where guessing mid-gap is 26% off. Any that it didn't find in the gap (2) count as at its edge. That missed our pass mark, since it lacked over a fifth of the levels. It gave no value for 1 more. The tests of the method as it's run here weren't blind: the calculation, and our rules for which values count, were refined after results on those cases had been seen, though nothing was fitted to them."}, "values": {"host_band_gap_eV": 10.54, "stable_charges": [4, 3, 2, 1, 0, -1, -2], "transition_levels": [{"charges": "+4/+3", "above_valence_band_eV": 2.74, "below_conduction_band_eV": 7.8}, {"charges": "+3/+2", "above_valence_band_eV": 3.59, "below_conduction_band_eV": 6.96}, {"charges": "+2/+1", "above_valence_band_eV": 7.92, "below_conduction_band_eV": 2.62}, {"charges": "+1/0", "above_valence_band_eV": 8.23, "below_conduction_band_eV": 2.31}, {"charges": "0/-1", "above_valence_band_eV": 9.05, "below_conduction_band_eV": 1.49}, {"charges": "-1/-2", "above_valence_band_eV": 9.99, "below_conduction_band_eV": 0.55}], "capture_of_a_carrier": {"charge_before": 3, "captures": "electron", "zero_phonon_line_eV": 6.96, "relaxation_energy_eV": 1.67, "mean_phonon_energy_meV": 69, "huang_rhys_factor": 24.3, "classical_barrier_to_nonradiative_capture_eV": 4.2, "emission_peak_if_radiative_eV": 5.29, "emission_width_at_300_K_eV": 0.85}}}, "DD-RSH-CAM": {"method": {"name": "DD-RSH-CAM supercell at one k-point, with the atoms relaxed from where r²SCAN left them after a search in PBEsol, and also from where the other hybrid did, and from the structures that were supplied afterwards, and corrected for its size, with r²SCAN's changes of energy in a larger supercell of 152 atoms", "program": "Our DFT code, after the semilocal runs in VASP 6.6.1, with our own scripts for the search, the relaxations and the size correction", "known_error": "As it's run here, against 9 measured levels of interstitials (all in Si or Ge), this method was 0.23 eV off on average, or 20% of the gap (54% at worst), and mostly too high, where guessing mid-gap is 26% off. Any that it didn't find in the gap (2) count as at its edge. That missed our pass mark, since it lacked over a fifth of the levels. It gave no value for 1 more. The tests of the method as it's run here weren't blind: the calculation, and our rules for which values count, were refined after results on those cases had been seen, though nothing was fitted to them."}, "values": {"host_band_gap_eV": 15.53, "stable_charges": [4, 3, 2, 1, 0, -1, -2, -3], "transition_levels": [{"charges": "+4/+3", "above_valence_band_eV": 4.89, "below_conduction_band_eV": 10.64}, {"charges": "+3/+2", "above_valence_band_eV": 6.26, "below_conduction_band_eV": 9.27}, {"charges": "+2/+1", "above_valence_band_eV": 11.69, "below_conduction_band_eV": 3.84}, {"charges": "+1/0", "above_valence_band_eV": 11.97, "below_conduction_band_eV": 3.55}, {"charges": "0/-1", "above_valence_band_eV": 12.39, "below_conduction_band_eV": 3.14}, {"charges": "-1/-2", "above_valence_band_eV": 13.17, "below_conduction_band_eV": 2.36}, {"charges": "-2/-3", "above_valence_band_eV": 15.37, "below_conduction_band_eV": 0.16}], "capture_of_a_carrier": {"charge_before": 3, "captures": "electron", "zero_phonon_line_eV": 9.27, "relaxation_energy_eV": 1.9, "mean_phonon_energy_meV": 69, "huang_rhys_factor": 27.4, "classical_barrier_to_nonradiative_capture_eV": 7.12, "emission_peak_if_radiative_eV": 7.36, "emission_width_at_300_K_eV": 0.92}}}}, "formation_energy_from_the_elements_in_mid_gap": {"about": "The guest comes from its element at 0 K, and any atom that it replaces returns to its own, so no compound limits their chemical potentials. The Fermi level is in the middle of HSE06's gap, and each method has its own lowest charge there. The elements have r²SCAN's structures and magnetic orders in each method, but for weak moments and moves worth under 0.05 eV, and any change that r²SCAN found in a larger supercell is added in each. Unless it's noted otherwise, the r²SCAN and rev-vdW-DF2 values are VASP's, shifted by our DFT code's difference from it on single points in r²SCAN. The HSE06 value comes from the same code and supercells as its levels, with no dispersion forces. The rev-vdW-DF2 value comes from single points in VASP on r²SCAN's structures and spins, at each charge within 0.5 eV of the lowest in r²SCAN. HSE06's and rev-vdW-DF2's formation energies haven't been checked against measurements. HSE06's value rests on elemental Ti, and a hybrid is poorly suited to a metal with partly filled d bands.", "r²SCAN": {"program": "VASP, shifted towards our DFT code", "charge": 2, "energy_eV": 0.56}, "HSE06": {"program": "our DFT code", "charge": 2, "energy_eV": 0.33, "by_charge_with_fermi_level_at_valence_band_top_eV": {"+4": -16.55, "+3": -13.8, "+2": -10.22, "+1": -2.29, "0": 5.94, "−1": 14.99, "−2": 24.98}}, "rev-vdW-DF2": {"program": "VASP, shifted towards our DFT code", "charge": 2, "energy_eV": 1.28}, "agreement": {"on_the_sign": "they agree", "spread_eV": 0.95, "spread_as_percent_of_the_mean_size": 131}}, "explaining_quantities": {"about": "These are for the first supercell, and the charges that came out stable, except those whose energy is only an estimate. Each functional relaxes from the last one's structure, and stops once it's predicted to gain under 8 meV more (16 in r²SCAN, after its first step), so distances may be a few hundredths of an Å off its own minimum, or still the last one's. One k-point can split bonds that should be equal, by as much as 6% for a soft centre in a narrow gap, and so a splitting of that size doesn't show a real distortion. A guest's move off its site may be false too. Orbitals are Kohn–Sham ones at the supercell's one k-point, which misses the band edges, and count from that functional's own valence-band top with no correction for the cell's charge, so they aren't transition levels. The nearest atoms needn't all be bonded.", "host_band_edges_on_r²SCAN's_structure_with_the_mean_potentials_aligned": {"r²SCAN": {"valence_band_top_eV": 0.0, "conduction_band_bottom_eV": 9.08}, "HSE06": {"valence_band_top_eV": -1.18, "conduction_band_bottom_eV": 9.34}}, "host_static_permittivity_in_r²SCAN_principal_values": [4.7, 4.7, 5.0], "r²SCAN": {"moments_and_shares": "within VASP's atomic spheres", "by_charge": {"+4": {"nearest_atoms_Å": {"F": [1.8, 1.83, 1.84, 1.85, 1.9, 2.08]}, "largest_move_of_a_host_atom_Å": 3.37, "the_cell's_moment_μB": 0, "highest_filled_orbital": {"eV": 0.2, "percent_on_the_guest": 0}, "lowest_empty_orbital": {"eV": 4.07, "percent_on_the_guest": 88}}, "+3": {"nearest_atoms_Å": {"F": [1.98, 2.0, 2.03, 2.08, 2.13, 2.14]}, "largest_move_of_a_host_atom_Å": 0.21, "the_cell's_moment_μB": 1, "moment_on_the_guest_μB": 0.93, "highest_filled_orbital": {"eV": 2.74, "percent_on_the_guest": 91}, "lowest_empty_orbital": {"eV": 3.54, "percent_on_the_guest": 91}}, "+2": {"nearest_atoms_Å": {"F": [2.11, 2.11, 2.11, 2.23, 2.23, 2.24]}, "largest_move_of_a_host_atom_Å": 0.15, "the_cell's_moment_μB": 2, "moment_on_the_guest_μB": 1.79, "highest_filled_orbital": {"eV": 5.46, "percent_on_the_guest": 94}, "lowest_empty_orbital": {"eV": 7.26, "percent_on_the_guest": 94}}, "+1": {"nearest_atoms_Å": {"F": [2.18, 2.18, 2.19, 2.21, 2.21, 2.21], "Al": [2.55]}, "largest_move_of_a_host_atom_Å": 0.26, "the_cell's_moment_μB": 3, "moment_on_the_guest_μB": 2.27, "highest_filled_orbital": {"eV": 7.4, "percent_on_the_guest": 95}, "lowest_empty_orbital": {"eV": 9.09, "percent_on_the_guest": 30}}, "0": {"nearest_atoms_Å": {"F": [2.17, 2.17, 2.18, 2.24, 2.24, 2.24], "Al": [2.45]}, "largest_move_of_a_host_atom_Å": 0.69, "the_cell's_moment_μB": 2, "moment_on_the_guest_μB": 1.75, "highest_filled_orbital": {"eV": 7.84, "percent_on_the_guest": 94}, "lowest_empty_orbital": {"eV": 9.62, "percent_on_the_guest": 30}}, "-1": {"nearest_atoms_Å": {"F": [2.09, 2.1, 2.22, 2.26, 2.38], "Al": [2.47]}, "largest_move_of_a_host_atom_Å": 2.47, "the_cell's_moment_μB": 3, "moment_on_the_guest_μB": 2.12, "highest_filled_orbital": {"eV": 7.82, "percent_on_the_guest": 94}, "lowest_empty_orbital": {"eV": 9.23, "percent_on_the_guest": 57}}, "-2": {"nearest_atoms_Å": {"F": [2.09, 2.13, 2.14, 2.17], "Al": [2.55, 2.59]}, "largest_move_of_a_host_atom_Å": 2.67, "the_cell's_moment_μB": 2, "moment_on_the_guest_μB": 1.55, "highest_filled_orbital": {"eV": 6.74, "percent_on_the_guest": 92}, "lowest_empty_orbital": {"eV": 8.77, "percent_on_the_guest": 67}}}}, "HSE06": {"moments_and_shares": "Hirshfeld's and Voronoi's, in our DFT code", "by_charge": {"+4": {"nearest_atoms_Å": {"F": [1.79, 1.82, 1.83, 1.84, 1.89, 2.08]}, "largest_move_of_a_host_atom_Å": 3.38, "the_cell's_moment_μB": 0, "highest_filled_orbital": {"eV": 0.21, "percent_on_the_guest": 0}, "lowest_empty_orbital": {"eV": 6.0, "percent_on_the_guest": 80}}, "+3": {"nearest_atoms_Å": {"F": [1.96, 1.99, 2.03, 2.07, 2.12, 2.12]}, "largest_move_of_a_host_atom_Å": 0.22, "the_cell's_moment_μB": 1, "moment_on_the_guest_μB": 0.9, "highest_filled_orbital": {"eV": 2.41, "percent_on_the_guest": 83}, "lowest_empty_orbital": {"eV": 5.83, "percent_on_the_guest": 84}}, "+2": {"nearest_atoms_Å": {"F": [2.09, 2.09, 2.1, 2.22, 2.22, 2.22]}, "largest_move_of_a_host_atom_Å": 0.14, "the_cell's_moment_μB": 2, "moment_on_the_guest_μB": 1.75, "highest_filled_orbital": {"eV": 5.6, "percent_on_the_guest": 85}, "lowest_empty_orbital": {"eV": 9.6, "percent_on_the_guest": 81}}, "+1": {"nearest_atoms_Å": {"F": [2.17, 2.17, 2.17, 2.18, 2.18, 2.18], "Al": [2.55]}, "largest_move_of_a_host_atom_Å": 0.23, "the_cell's_moment_μB": 3, "moment_on_the_guest_μB": 2.27, "highest_filled_orbital": {"eV": 7.83, "percent_on_the_guest": 83}, "lowest_empty_orbital": {"eV": 10.66, "percent_on_the_guest": 9}}, "0": {"nearest_atoms_Å": {"F": [2.15, 2.15, 2.15, 2.24, 2.24, 2.24], "Al": [2.43]}, "largest_move_of_a_host_atom_Å": 0.68, "the_cell's_moment_μB": 2, "moment_on_the_guest_μB": 1.74, "highest_filled_orbital": {"eV": 7.97, "percent_on_the_guest": 82}, "lowest_empty_orbital": {"eV": 11.12, "percent_on_the_guest": 10}}, "-1": {"nearest_atoms_Å": {"F": [2.07, 2.07, 2.21, 2.25, 2.38], "Al": [2.46]}, "largest_move_of_a_host_atom_Å": 2.46, "the_cell's_moment_μB": 3, "moment_on_the_guest_μB": 2.21, "highest_filled_orbital": {"eV": 8.15, "percent_on_the_guest": 80}, "lowest_empty_orbital": {"eV": 10.82, "percent_on_the_guest": 28}}, "-2": {"nearest_atoms_Å": {"F": [2.07, 2.11, 2.11, 2.16], "Al": [2.56, 2.58]}, "largest_move_of_a_host_atom_Å": 2.66, "the_cell's_moment_μB": 2, "moment_on_the_guest_μB": 1.63, "highest_filled_orbital": {"eV": 6.99, "percent_on_the_guest": 74}, "lowest_empty_orbital": {"eV": 10.35, "percent_on_the_guest": 38}}}}, "DD-RSH-CAM": {"moments_and_shares": "Hirshfeld's and Voronoi's, in our DFT code", "by_charge": {"+4": {"nearest_atoms_Å": {"F": [1.77, 1.8, 1.81, 1.82, 1.87, 2.03]}, "largest_move_of_a_host_atom_Å": 3.39, "the_cell's_moment_μB": 0, "highest_filled_orbital": {"eV": 0.2, "percent_on_the_guest": 0}, "lowest_empty_orbital": {"eV": 11.19, "percent_on_the_guest": 80}}, "+3": {"nearest_atoms_Å": {"F": [1.98, 1.98, 2.05, 2.05, 2.09, 2.12]}, "largest_move_of_a_host_atom_Å": 0.24, "the_cell's_moment_μB": 1, "moment_on_the_guest_μB": 0.91, "highest_filled_orbital": {"eV": 1.52, "percent_on_the_guest": 81}, "lowest_empty_orbital": {"eV": 11.33, "percent_on_the_guest": 83}}, "+2": {"nearest_atoms_Å": {"F": [2.15, 2.15, 2.15, 2.27, 2.27, 2.27, 2.61, 2.61, 2.62, 2.66, 2.67, 2.67]}, "largest_move_of_a_host_atom_Å": 0.12, "the_cell's_moment_μB": 2, "moment_on_the_guest_μB": 1.78, "highest_filled_orbital": {"eV": 5.46, "percent_on_the_guest": 87}, "lowest_empty_orbital": {"eV": 15.69, "percent_on_the_guest": 33}}, "+1": {"nearest_atoms_Å": {"F": [2.21, 2.21, 2.21, 2.26, 2.26, 2.26]}, "largest_move_of_a_host_atom_Å": 0.1, "the_cell's_moment_μB": 3, "moment_on_the_guest_μB": 2.52, "highest_filled_orbital": {"eV": 10.04, "percent_on_the_guest": 82}, "lowest_empty_orbital": {"eV": 15.86, "percent_on_the_guest": 4}}, "0": {"nearest_atoms_Å": {"F": [2.09, 2.1, 2.1, 2.27, 2.27, 2.28], "Al": [2.49]}, "largest_move_of_a_host_atom_Å": 0.77, "the_cell's_moment_μB": 2, "moment_on_the_guest_μB": 1.78, "highest_filled_orbital": {"eV": 9.74, "percent_on_the_guest": 20}, "lowest_empty_orbital": {"eV": 16.17, "percent_on_the_guest": 7}}, "-1": {"nearest_atoms_Å": {"F": [2.05, 2.06, 2.25, 2.31, 2.46], "Al": [2.5]}, "largest_move_of_a_host_atom_Å": 2.45, "the_cell's_moment_μB": 3, "moment_on_the_guest_μB": 2.3, "highest_filled_orbital": {"eV": 9.65, "percent_on_the_guest": 60}, "lowest_empty_orbital": {"eV": 16.09, "percent_on_the_guest": 10}}, "-2": {"nearest_atoms_Å": {"F": [2.07, 2.09, 2.1, 2.19]}, "largest_move_of_a_host_atom_Å": 2.67, "the_cell's_moment_μB": 2, "moment_on_the_guest_μB": 1.73, "highest_filled_orbital": {"eV": 8.61, "percent_on_the_guest": 17}, "lowest_empty_orbital": {"eV": 15.46, "percent_on_the_guest": 25}}, "-3": {"nearest_atoms_Å": {"F": [2.06, 2.14, 2.15, 2.32], "Al": [2.44, 2.47]}, "largest_move_of_a_host_atom_Å": 2.58, "the_cell's_moment_μB": 1, "moment_on_the_guest_μB": 1.03, "highest_filled_orbital": {"eV": 11.0, "percent_on_the_guest": 44}, "lowest_empty_orbital": {"eV": 16.05, "percent_on_the_guest": 21}}}}}, "structure": {"host": {"relaxed_in": "r²SCAN", "relaxed_by": "our DFT code", "cell": {"a": 4.884, "c": 12.484}, "sites": [["Al", "6b", 0, 0, 0], ["F", "18e", 0.4135, 0, 0.25]], "starting_structure": "a measured one from the Crystallography Open Database"}, "defect_in_r²SCAN": {"supercell_vectors_Å": [[-4.884, -8.459, 0.0], [-9.768, 0.0, 0.0], [-4.884, -2.82, -8.323]], "the_16_nearest_atoms_from_the_guest_by_charge_Å": {"+4": [["F", -1.47, -0.25, 1.0], ["F", 0.66, 1.44, 0.92], ["F", -0.87, 1.12, -1.17], ["F", 1.06, -1.15, 0.99], ["F", -0.38, -1.44, -1.17], ["F", 1.72, 0.0, -1.16], ["F", -1.28, 3.07, 0.95], ["F", -1.86, -2.78, 0.92], ["F", 1.69, -2.83, -1.17], ["Al", 2.58, -1.43, -1.88], ["Al", -2.43, -1.52, 2.02], ["F", -0.83, 1.68, 2.96], ["Al", 0.15, 2.93, 2.03], ["F", -3.39, 0.36, -1.11], ["Al", -2.42, 1.45, -2.23], ["F", -0.94, -1.7, 3.02]], "+3": [["F", -1.95, -0.08, 0.33], ["F", 1.07, 1.66, 0.3], ["F", 1.05, -1.72, 0.28], ["F", -0.34, 1.27, -1.62], ["F", 1.39, -0.32, -1.59], ["F", -0.87, -1.09, -1.63], ["F", -0.88, 0.98, 2.21], ["F", -0.33, -1.37, 2.22], ["F", -1.32, 2.37, 0.29], ["F", 1.49, 0.31, 2.32], ["F", -1.37, -2.48, 0.3], ["F", 2.93, -0.06, 0.32], ["Al", 0.06, -0.05, -2.97], ["Al", 0.06, 2.96, -0.75], ["Al", -2.54, -1.58, -0.77], ["Al", 2.67, -1.51, -0.74]], "+2": [["F", -2.09, -0.01, 0.28], ["F", 1.04, 1.81, 0.29], ["F", 1.05, -1.8, 0.29], ["F", 1.39, -0.33, -1.72], ["F", -0.41, 1.37, -1.72], ["F", -0.98, -1.04, -1.73], ["F", -1.0, 1.03, 2.28], ["F", -0.39, -1.38, 2.29], ["F", 1.4, 0.36, 2.3], ["F", -1.42, -2.43, 0.27], ["F", 2.82, -0.01, 0.28], ["F", -1.41, 2.45, 0.27], ["Al", 0.0, 0.0, -2.97], ["Al", 2.57, -1.48, -0.78], ["Al", -2.57, -1.48, -0.78], ["Al", 0.0, 2.97, -0.78]], "+1": [["F", 1.03, 1.8, 0.67], ["F", -2.08, -0.01, 0.67], ["F", 1.05, -1.79, 0.67], ["F", -1.1, -1.3, -1.4], ["F", 1.68, -0.3, -1.4], ["F", -0.57, 1.61, -1.4], ["Al", 0.0, 0.0, -2.55], ["F", -1.48, -2.5, 0.73], ["F", 2.9, -0.03, 0.73], ["F", -1.43, 2.53, 0.72], ["Al", -0.03, 2.98, -0.36], ["Al", 2.6, -1.46, -0.36], ["Al", -2.57, -1.52, -0.36], ["F", 1.42, 0.36, 2.72], ["F", -1.02, 1.05, 2.72], ["F", -0.4, -1.41, 2.73]], "0": [["F", 2.0, -0.1, -0.84], ["F", -1.06, -1.71, -0.81], ["F", -0.94, 1.79, -0.81], ["F", -2.02, 0.0, 0.96], ["F", 1.01, 1.75, 0.96], ["F", 1.02, -1.74, 0.97], ["Al", -0.01, 0.0, -2.45], ["Al", -2.56, -1.58, 0.02], ["Al", 2.65, -1.43, 0.02], ["Al", -0.08, 3.02, 0.02], ["F", 3.02, -0.11, 1.25], ["F", -1.62, -2.55, 1.27], ["F", -1.4, 2.69, 1.27], ["F", -0.37, -1.4, 3.07], ["F", -1.03, 1.03, 3.08], ["F", 1.41, 0.39, 3.08]], "-1": [["F", 1.04, 1.56, 0.93], ["F", -1.86, 0.4, 0.89], ["F", -1.16, -1.53, -1.12], ["F", 1.99, 0.22, -1.03], ["F", -1.02, 1.9, -1.03], ["Al", 0.16, -1.09, 2.21], ["Al", 0.05, -2.64, 0.05], ["Al", 2.48, 1.71, 0.0], ["F", 1.47, -2.39, -1.14], ["Al", -2.62, 1.63, -0.02], ["F", -3.05, 0.29, -1.2], ["F", 1.48, 2.7, -1.16], ["F", 0.96, -0.86, -3.1], ["F", -1.24, -0.61, 3.14], ["Al", 2.43, -1.22, -2.11], ["F", -1.49, -0.14, -3.12]], "-2": [["F", -1.45, -1.19, -0.93], ["F", 0.78, 1.65, 1.09], ["F", -1.78, 0.68, 0.97], ["F", 1.82, 0.74, -0.91], ["Al", 0.64, -2.47, -0.1], ["Al", -0.27, -1.17, 2.29], ["F", -1.25, 2.21, -0.86], ["Al", 2.06, -0.95, -1.8], ["Al", 2.22, 2.09, 0.24], ["F", 0.67, -0.57, -2.99], ["Al", -2.75, 1.87, 0.19], ["F", 0.12, 1.87, -2.84], ["F", 1.07, -0.16, 3.23], ["F", -1.78, 0.19, -2.92], ["F", 1.22, 3.08, -0.89], ["F", -1.82, -2.48, 1.52]]}}}, "notes": {"on all the methods": ["Charges from +4 to −4 were calculated, in a supercell of 64 atoms whose images lie 9.8 Å apart. There, at one mean-value k-point, away from Γ, VASP relaxed 144 defect structures with PBEsol, and then, with r²SCAN, the best at each charge that the defect held. A relaxation stops, often at its first step in the second functional, once it is predicted to gain under 4 meV more in the first or 8 meV in the second (16 after its first step), and that gain is counted. One that runs out of steps may have up to 50 meV left. The size correction (after Kumagai and Oba) uses a static permittivity of 4.7 to 5.0 by axis. Of the structures in PBEsol, 76 began from random places, at charges of +4, +3, +2, +1, 0, −1 and −2, and one of these came to no usable end. Where PBEsol left other forms near the best there, the lowest few were relaxed in r²SCAN too. Last, 16 in PBEsol began from the best structure of a nearby charge. That stage, with its finds carried to nearby charges, lowered the first supercell's own state by 0.64 eV at +4, 1.17 eV at −1, 1.23 eV at −2, 1.37 eV at −3 and 0.86 eV at −4. Since the first supercell's size can decide between close structures, three more of them, at a charge of +4, were relaxed in r²SCAN in a larger one too. No clearly lower state came of that. After all that, one more structure was supplied, since other runs of ours suggested a lower state or a further stable charge. At +4 there was one that we had reached by relaxations, at this charge or others, from a starting structure with the guest in a host atom's place and that atom beside it. That one was relaxed in r²SCAN in the first supercell and, if it was sound there, in the larger one, which decides. That lowered r²SCAN's own state by 1.29 eV at +4. Each form that we had reached so was also tried in PBEsol at any nearby charge where it seemed promising, and only the best were supplied.", "But for what was supplied, only its likeliest places and some random ones were calculated, so a lower one may have been missed.", "A guest that takes a host atom's site, and leaves that atom between the others, can count as this defect too, but the search often misses such forms. The values aren't compared with those of the two as separate defects, which may cost less.", "At a charge of +4 it has in effect taken one Al's site in the first supercell, so the atom without a site is the host's.", "Only the nearest neighbours are listed, so longer bonds may be left out.", "Every value leaves out spin–orbit coupling, which in r²SCAN hardly changes the host's gap.", "The host was relaxed with its symmetry kept. On a coarser k-mesh that both codes took, VASP's gap with the supercell's PAW files differs from our DFT code's in HSE06 by −0.041 eV (−0.4%), and in DD-RSH-CAM by −0.172 eV (−1.1%). The conduction-band bottom is set by our DFT code's gap, so depths below it from VASP's cells would change by as much against VASP's own.", "DD-RSH-CAM's share of exact exchange comes from the electronic permittivity in r²SCAN, and wasn't made self-consistent. Fitted to the screening in the random-phase approximation on r²SCAN's bands, its inverse range is 1.55 Å⁻¹.", "The search can still miss a lower structure. In 91 settled defects of a random sample, twelve further random starting structures at each charge that they held lowered the least energy at some Fermi level by over 0.1 eV in 11, in r²SCAN's first supercell. The median of those falls was 0.4 eV (17% of the gap), and the largest 1.9 eV. Counting unstable charges too, 27 of 424 states fell by over 0.1 eV. This record's values include no such further random structures.", "To scale any error here, 0.1 eV is 0.95% of this crystal's gap in HSE06. The tests and other runs of ours that the methods' notes cite mostly used earlier builds of the programs."], "on r²SCAN": ["Aligned by the mean electrostatic potential, HSE06's valence-band top lies 1.18 eV below r²SCAN's, and its conduction-band bottom 0.26 eV above r²SCAN's, whose gap is 9.08 eV with the supercell's settings. Unless it is said below, a deep level stays put while those edges move, so its depth changes by that edge's shift.", "With r²SCAN, VASP also relaxed the states that are stable or nearly so in a larger supercell, of 152 atoms whose images lie 12.5 Å apart, and corrected them likewise. That changed their energies by +0.44 eV at +4, −0.05 eV at +3, −0.02 eV at +2, −0.01 eV at +1, −0.13 eV at 0, −0.32 eV at −1 and −0.27 eV at −2. The results include those changes, while the structures and the relaxation that follows a capture are the first cell's. Any other charge takes the change of the nearest one that was repeated. Counting from the valence-band top, the first cell alone gave (+4/+3) at 3.38 eV; (+3/+2) at 3.54 eV; (+2/+1) at 7.75 eV; (+1/0) at 8.56 eV; (0/−1) at 9.19 eV; (−1/−2) at 10.12 eV. A still larger cell might move (+4/+3), (+1/0) and (0/−1) by up to as much again, either way.", "At a charge of +4, it has 6 F at 1.80 to 2.08 Å, and one Al atom has moved 3.4 Å away from it. At a charge of +3, with one unpaired electron and 97% of the atoms' spin on one Ti, it has 6 F at 1.98 to 2.14 Å. At a charge of +2, with two unpaired electrons and 97% of the atoms' spin on one Ti, it has 6 F at 2.11 to 2.24 Å. At a charge of +1, with three unpaired electrons and 90% of the atoms' spin on one Ti, it has 6 F at 2.18 to 2.21 Å and 1 Al at 2.55 Å. At a charge of 0, with two unpaired electrons and 95% of the atoms' spin on one Ti, it has 6 F at 2.17 to 2.24 Å and 1 Al at 2.45 Å.", "From its element at 0 K, whatever else that would form, it costs 0.13 eV less.", "At a charge of +3 the defect can capture an electron from the conduction-band bottom, which frees 6.94 eV. The atoms then move, by 1.8 amu^½ Å in mass-weighted distance, and give 1.61 eV to phonons, so the emission peaks at 5.33 eV. Of that relaxation, 0.69 eV is the correction for the cell's size, mostly for the ions' polarisation beyond it. The motion and its forces are only those within the cell. By the forces that set off that motion, the phonons' mean energy is 69 meV, and so the Huang–Rhys factor is 23. That makes the band 0.78 eV wide at half its height in the cold, and 0.84 eV at 300 K. The two states' parabolas cross 4.4 eV up, which is the classical barrier to capture without light. Any error in HSE06's gap passes into these energies. Stiff modes rule the phonons' mean energy, so the Huang–Rhys factor is a lower bound. This isn't the light of a transition within Ti's own d or f shells, which wasn't calculated. In our tests of an earlier version of this method in GaN, emission peaks were 0.15 to 0.9 eV too low, or 4 to 26% of its gap.", "Where Ti has a partly filled d or f shell, its levels are less sure, since r²SCAN misplaces such a shell.", "With the Fermi level at the valence-band top, the formation energy is 49.11 eV at a charge of −4. By these runs that charge is never stable, and in a larger cell the defect may not keep it.", "F₂ is taken as no richer than at 1000 K and 1 bar, and all else is at 0 K. With the Fermi level less than 4.91 eV above the valence-band top its energy is below zero, so it would form until it had pushed the Fermi level back.", "The size correction reaches 6.8 eV in the first supercell, so the energy at a charge of +4, +3, +2 and −3 is less sure. Its structure at a charge of −1 and −2 isn't described here, and may differ by bonds that are broken or made. HSE06 often makes so wide a gap too narrow, by a few tenths of an eV or, in the widest, by over 2 eV, so levels may lie further from one edge or both than is given, and one just inside the true gap may be missed. The edges' error also passes into the formation energies of charged states, and of those with a shallow or localised carrier.", "The chemical potentials rest on energies at 0 K in r²SCAN, by our DFT code, of the elements, the host and any competing phases, each relaxed within its symmetry and searched for lower magnetic states in small cells. Those phases were picked from lists of known and predicted crystals by earlier calculations and learned potentials' estimates, so one may have been missed. Unmeasured cells that seem to be only the host with a little of the guest weren't counted.", "The potentials depend on a compound of which our lists have no measured structure. If it isn't really so stable, the defect would usually cost less."], "on HSE06": ["Our DFT code then relaxed the perfect cell and 17 of the defect's structures in HSE06, on the same lattice. The perfect cell's atoms moved by up to 0.01 Å, which gained 0.02 eV, and the defect's structures were given the same moves beforehand. The valence-band top and the gap of 10.54 eV are HSE06's by our DFT code for the crystal's own cell, whose atoms were relaxed likewise, but on a k-mesh and with its symmetry kept. That widened the gap by 0.03 eV.", "At each structure's end our DFT code searched for a lower electronic state, with the net spin free. The atoms were held in that search, so it can miss a state that is lower only once they have moved. For the states that count it found none more than 0.03 eV lower.", "At a charge of +4 the defect was also relaxed from the structure and spin that it has in DD-RSH-CAM, which gave a lower state than it had until then. At a charge of −4 the defect was also relaxed from the structure and spin that it has in DD-RSH-CAM, which gave the state that counts, whose gain on relaxing is from there. At a charge of +1 the defect was also relaxed from the structure and spin that it has in DD-RSH-CAM, which gave no clearly lower state that it holds tightly. At a charge of −3 the defect was also relaxed from the structure and spin that it has in DD-RSH-CAM, which gave no clearly lower state that it holds tightly. At a charge of −2 the defect was also relaxed from the structure and spin that it has in DD-RSH-CAM, which gave no clearly lower state that it holds tightly. Last, this hybrid relaxed the defect straight from each supplied structure. At +4 that gave the state that counts, whose gain on relaxing is from there.", "With r²SCAN, VASP also relaxed the states that are stable or nearly so in a larger supercell, of 152 atoms whose images lie 12.5 Å apart, and corrected them likewise. That changed their energies by +0.44 eV at +4, −0.05 eV at +3, −0.02 eV at +2, −0.01 eV at +1, −0.13 eV at 0, −0.32 eV at −1 and −0.27 eV at −2. HSE06 wasn't run in that cell, and its energies at those charges are given the same changes. A still larger cell might move a level by up to as much again, either way. Any other charge takes the change of the nearest one that was repeated.", "As the Fermi level rises through the gap, the defect's charge goes from +4 to +3, then +2, then +1, then 0, then −1, then −2. (+4/+3) lies 2.74 eV above the valence-band top and 7.80 eV below the conduction-band bottom. (+3/+2) lies 3.59 eV above the valence-band top and 6.96 eV below the conduction-band bottom. (+2/+1) lies 7.92 eV above the valence-band top and 2.62 eV below the conduction-band bottom. (+1/0) lies 8.23 eV above the valence-band top and 2.31 eV below the conduction-band bottom. (0/−1) lies 9.05 eV above the valence-band top and 1.49 eV below the conduction-band bottom. (−1/−2) lies 9.99 eV above the valence-band top and 0.55 eV below the conduction-band bottom.", "Counting from the valence-band top, the study from r²SCAN's energies, in HSE06's gap of 10.52 eV on r²SCAN's structure, has (+4/+3) at 2.88 eV; (+3/+2) at 3.57 eV; (+2/+1) at 7.76 eV; (+1/0) at 8.44 eV; (0/−1) at 9.01 eV; (−1/−2) at 10.17 eV.", "At a charge of +4, it has 6 F at 1.79 to 2.08 Å, and one Al atom has moved 3.4 Å away from it. At a charge of +3, with one unpaired electron and 90% of the atoms' spin on one Ti, it has 6 F at 1.96 to 2.12 Å. At a charge of +2, with two unpaired electrons and 88% of the atoms' spin on one Ti, it has 6 F at 2.09 to 2.22 Å. At a charge of +1, with three unpaired electrons and 76% of the atoms' spin on one Ti, it has 6 F at 2.18 Å and 1 Al at 2.55 Å. At a charge of 0, with two unpaired electrons and 86% of the atoms' spin on one Ti, it has 6 F at 2.15 to 2.24 Å and 1 Al at 2.43 Å.", "The defect's own relaxation in HSE06 gained 0.04 eV at +4, 0.03 eV at +3, 0.01 eV at +2, 0.01 eV at +1, 0.03 eV at 0, 0.02 eV at −1, 0.03 eV at −2, 0.02 eV at −3 and 0.77 eV at −4.", "At a charge of +3 the defect can capture an electron from the conduction-band bottom, which frees 6.96 eV. The atoms then move, by 1.9 amu^½ Å in mass-weighted distance, and give 1.67 eV to phonons, so the emission peaks at 5.29 eV. Of that relaxation, 0.69 eV is the correction for the cell's size, mostly for the ions' polarisation beyond it. The motion and its forces are only those within the cell. By the forces that set off that motion, the phonons' mean energy is 69 meV, and so the Huang–Rhys factor is 24. That makes the band 0.80 eV wide at half its height in the cold, and 0.85 eV at 300 K. The two states' parabolas cross 4.2 eV up, which is the classical barrier to capture without light. Any error in HSE06's gap passes into these energies. Stiff modes rule the phonons' mean energy, so the Huang–Rhys factor is a lower bound. This isn't the light of a transition within Ti's own d or f shells, which wasn't calculated. This hybrid's light, as it's calculated here, wasn't checked against measurement.", "Where Ti has a partly filled d or f shell, its levels are less sure, since its starting structures and spins come mostly from semilocal functionals, and a hybrid too can misplace such a shell.", "HSE06 often makes so wide a gap too narrow, by a few tenths of an eV or, in the widest, by over 2 eV, so levels may lie further from one edge or both than is given, and one just inside the true gap may be missed."], "on DD-RSH-CAM": ["Our DFT code then relaxed the perfect cell and 16 of the defect's structures in DD-RSH-CAM, on the same lattice. The perfect cell's atoms moved by up to 0.14 Å, which gained 0.98 eV, and the defect's structures were given the same moves beforehand. The valence-band top and the gap of 15.53 eV are DD-RSH-CAM's by our DFT code for the crystal's own cell, whose atoms were relaxed likewise, but on a k-mesh and with its symmetry kept. That widened the gap by 0.12 eV. DD-RSH-CAM's share of exact exchange falls from 100% at short range to 51% at long range, which is the inverse of the crystal's electronic permittivity, and is half way between at 0.3 Å.", "At each structure's end our DFT code searched for a lower electronic state, with the net spin free. The atoms were held in that search, so it can miss a state that is lower only once they have moved. For the states that count it found none more than 0.03 eV lower.", "At a charge of +4 the defect was also relaxed from the structure and spin that it has in HSE06, which gave no clearly lower state that it holds tightly. At a charge of +1 the defect was also relaxed from the structure and spin that it has in HSE06, which gave no clearly lower state that it holds tightly. At a charge of −2 the defect was also relaxed from the structure and spin that it has in HSE06, which gave no clearly lower state that it holds tightly. Last, this hybrid relaxed the defect straight from each supplied structure. At +4 that gave the state that counts, whose gain on relaxing is from there.", "With r²SCAN, VASP also relaxed the states that are stable or nearly so in a larger supercell, of 152 atoms whose images lie 12.5 Å apart, and corrected them likewise. That changed their energies by +0.44 eV at +4, −0.05 eV at +3, −0.02 eV at +2, −0.01 eV at +1, −0.13 eV at 0, −0.32 eV at −1 and −0.27 eV at −2. DD-RSH-CAM wasn't run in that cell, and its energies at those charges are given the same changes. A still larger cell might move a level by up to as much again, either way. Any other charge takes the change of the nearest one that was repeated.", "As the Fermi level rises through the gap, the defect's charge goes from +4 to +3, then +2, then +1, then 0, then −1, then −2, then −3. (+4/+3) lies 4.89 eV above the valence-band top and 10.64 eV below the conduction-band bottom. (+3/+2) lies 6.26 eV above the valence-band top and 9.27 eV below the conduction-band bottom. (+2/+1) lies 11.69 eV above the valence-band top and 3.84 eV below the conduction-band bottom. (+1/0) lies 11.97 eV above the valence-band top and 3.55 eV below the conduction-band bottom. (0/−1) lies 12.39 eV above the valence-band top and 3.14 eV below the conduction-band bottom. (−1/−2) lies 13.17 eV above the valence-band top and 2.36 eV below the conduction-band bottom. (−2/−3) lies 15.37 eV above the valence-band top and 0.16 eV below the conduction-band bottom.", "Counting from the valence-band top, the study from r²SCAN's energies, in HSE06's gap of 10.5 eV, has (+4/+3) at 2.88 eV; (+3/+2) at 3.57 eV; (+2/+1) at 7.76 eV; (+1/0) at 8.44 eV; (0/−1) at 9.01 eV; (−1/−2) at 10.17 eV. That puts (+4/+3) 7.64 eV, (+3/+2) 6.94 eV, (+2/+1) 2.76 eV, (+1/0) 2.07 eV, (0/−1) 1.51 eV and (−1/−2) 0.35 eV below HSE06's conduction-band bottom.", "At a charge of +4, it has 6 F at 1.77 to 2.03 Å, and one Al atom has moved 3.4 Å away from it. At a charge of +3, with one unpaired electron and 91% of the atoms' spin on one Ti, it has 6 F at 1.98 to 2.12 Å. At a charge of +2, with two unpaired electrons and 89% of the atoms' spin on one Ti, it has 8 F at 2.15 to 2.61 Å. At a charge of +1, with three unpaired electrons and 84% of the atoms' spin on one Ti, it has 6 F at 2.21 to 2.26 Å. At a charge of 0, with two unpaired electrons and 88% of the atoms' spin on one Ti, it has 6 F at 2.09 to 2.28 Å and 1 Al at 2.49 Å, and 3 F atoms have moved 0.8 Å off their sites.", "The defect's own relaxation in DD-RSH-CAM gained 0.50 eV at +4, 0.31 eV at +3, 0.19 eV at +2, 0.45 eV at +1, 0.39 eV at 0, 0.41 eV at −1, 0.75 eV at −2, 0.68 eV at −3 and 0.84 eV at −4.", "At a charge of +3 the defect can capture an electron from the conduction-band bottom, which frees 9.27 eV. The atoms then move, by 2.5 amu^½ Å in mass-weighted distance, and give 1.90 eV to phonons, so the emission peaks at 7.36 eV. Of that relaxation, 0.69 eV is the correction for the cell's size, mostly for the ions' polarisation beyond it. The motion and its forces are only those within the cell. By the forces that set off that motion, the phonons' mean energy is 69 meV, and so the Huang–Rhys factor is 27. That makes the band 0.86 eV wide at half its height in the cold, and 0.92 eV at 300 K. The two states' parabolas cross 7.1 eV up, which is the classical barrier to capture without light. Any error in DD-RSH-CAM's gap passes into these energies. Stiff modes rule the phonons' mean energy, so the Huang–Rhys factor is a lower bound. This isn't the light of a transition within Ti's own d or f shells, which wasn't calculated. This hybrid's light, as it's calculated here, wasn't checked against measurement.", "Where Ti has a partly filled d or f shell, its levels are less sure, since its starting structures and spins come mostly from semilocal functionals, and a hybrid too can misplace such a shell. That near the conduction-band bottom, and at so high a charge, (−2/−3) may not lie in the gap at all, given the error of the correction for the cell's size.", "In our tests on seven alkali halides, DD-RSH-CAM's gap was within 0.45 eV of the measured one in five, and 0.8 and 1.3 eV too wide in the two fluorides. So this gap may be too wide, and levels may lie nearer one edge or both than is given."]}, "run_times": ["HSE06 single point, with a search for lower states, in our DFT code, 2 runs (64 to 65 atoms): 109 to 182 s each on 8 vCPUs (AMD EPYC).", "HSE06 relaxation, with a search for lower states, in our DFT code, 17 runs (64 to 65 atoms): 71 to 2,550 s each on 8 vCPUs (AMD EPYC, Intel Xeon).", "HSE06 band edges of the host in our DFT code (8 atoms): 6 s on 16 vCPUs (AMD EPYC).", "HSE06 relaxation of the host's own cell in our DFT code (8 atoms): 19 s on 8 vCPUs (AMD EPYC).", "HSE06 band edges of the host in our DFT code (8 atoms): 10 s on 8 vCPUs (AMD EPYC).", "DD-RSH-CAM single point, with a search for lower states, in our DFT code, 2 runs (64 to 65 atoms): 190 to 447 s each on 8 vCPUs (AMD EPYC).", "DD-RSH-CAM relaxation, with a search for lower states, in our DFT code, 17 runs (64 to 65 atoms): 182 to 3,750 s each on 8 vCPUs (AMD EPYC, Intel Xeon).", "DD-RSH-CAM band edges of the host in our DFT code (8 atoms): 11 s on 16 vCPUs (AMD EPYC).", "DD-RSH-CAM relaxation of the host's own cell in our DFT code (8 atoms): 32 s on 8 vCPUs (AMD EPYC).", "DD-RSH-CAM band edges of the host in our DFT code (8 atoms): 18 s on 8 vCPUs (AMD EPYC).", "HSE06 relaxation, with a search for lower states, in our DFT code (65 atoms): 31 s on one H100.", "DD-RSH-CAM relaxation, with a search for lower states, in our DFT code (65 atoms): 22 s on one H100.", "HSE06 single point of a reference in our DFT code (2 atoms): 37 s on 8 vCPUs (AMD EPYC).", "r²SCAN single point, with a search for lower states, in our DFT code, 8 runs (64 to 65 atoms): 21 to 97 s each on 8 vCPUs (AMD EPYC, AMD EPYC 9755, Intel Xeon).", "r²SCAN single point of a reference in our DFT code (2 atoms): 24 s on 8 vCPUs (Intel Xeon).", "G₀W₀ of the host in our DFT code (8 atoms): 5 s on 16 vCPUs (AMD EPYC).", "G₀W₀ of a doped supercell in our DFT code (65 atoms): 47 s on 16 vCPUs (AMD EPYC 9755)."]}